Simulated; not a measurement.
{"formula": "LaAu2Al3", "space_group": "P6/mmm", "property": "Mössbauer parameters", "of": {"nucleus": "197Au"}, "method": {"name": "r²SCAN", "program": "dft", "known_error": "Those of linear gold(I) were 11 to 38% too small, and those of square-planar gold(III) up to 1.9 mm/s off, most of all where the measured one is near zero."}, "notes": ["Spin–orbit coupling is left out, which can move the gradients at and beside Au. In our tests it moved some heavy elements' by next to nothing, and Bi's in Bi₂Se₃ by over half.", "The line was fitted to shifts from −1.47 to +2.45 mm/s, so one outside that range may be further off."], "values": {"sites": {"Au": {"isomer_shift_mm_per_s": null, "quadrupole_splitting_mm_per_s": -1.87, "Vzz_1e21_V_per_m2": -17.7, "asymmetry": 0, "Vzz_axis": "along c"}}}, "structure": {"cell": {"a": 5.643, "c": 4.28}, "sites": [["La", "1a", 0, 0, 0], ["Au", "2c", "1/3", "2/3", 0], ["Al", "3g", 0.5, 0, 0.5]], "relaxed_in": "r²SCAN", "starting_structure": "a calculated one from the Alexandria database"}, "ground_state": {"method": "r²SCAN", "program": "dft", "energy_above_hull_meV_per_atom": 46, "magnetic_order": "none"}, "notes_on_the_results": {"notes": ["The parameters are for atoms at rest. Velocities are for the γ ray of 77.3 keV. The splitting has the sign of eQVzz, for the ground level's tabulated quadrupole moment Q of +547 mb (Stone, IAEA, INDC(NDS)-0833, 2021).", "At Au the isomer shift comes out as +4.74 mm/s.", "By Löwdin's projections in the DFT code, Au's d orbitals hold 9.56 electrons, and dxy + dx²−y² − (dxz + dyz)/2 − dz² is +0.06, with z along the axis of Vzz. These counts move charge from anions to cations, so they compare only between sites with like neighbours, and to about 0.03 electron. A positive imbalance makes Vzz more positive, but uneven p orbitals, which aren't counted, often outweigh it.", "The isomer shift is against a source in Pt, from the density at the nucleus by a straight line that is fitted to the measured shifts of 12 sites. It misses those by nearly a fifth of their range, so the shift isn't given as a value.", "The remaining notes are on the crystal's structure and ground state.", "Another structure of this formula, one from Alexandria in space group C2/m, lies 13 meV per atom below the crystal."]}, "run_times": {"this_property": ["r²SCAN single point with electric field gradients (6 atoms, 4,275 k-points): 59 s on 4 vCPUs (Intel Xeon).", "r²SCAN single point with electric field gradients on a coarser k-mesh as a check (6 atoms, 1,815 k-points): 15 s on 4 vCPUs (Intel Xeon).", "r²SCAN single point (6 atoms, 972 k-points): 21 s on 4 vCPUs (Intel Xeon).", "Together these used 6.3 vCPU-minutes."]}}